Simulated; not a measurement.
{"formula": "Na3NiCr3S8", "space_group": "R-3m", "property": "relaxed structure and formation energy", "method": {"name": "r²SCAN", "program": "dft", "known_error": "On compounds other than oxides and halides in our tests, it missed measured formation enthalpies by 0.06 eV per atom and volumes by 1.6% on average. Its competing phases and elements may have used any of our builds. Put on one zero, their energies agreed within 0.13 meV per atom in nine of ten, but about one magnetic run in fifty ended in another state."}, "notes": ["A learned potential took the relaxation's first steps, and DFT finished it. No distortion of lower symmetry was looked for, except any that an order of spins or orbitals brings, so the crystal may be unstable against one.", "The hull is built from a list of measured and predicted phases of these elements, in the same method. Most of those were relaxed by a learned potential and then loosely by DFT, which in a few left the potential's cell as it was.", "In our tests the cohesive energies of 22 transition metals missed by 0.4 eV per atom on average, and a compound carries its elements' errors in proportion.", "A label such as S1 counts that element's sites, in the structure's order.", "Our list of phases has no other structure of this formula, so none was compared.", "Its gap is called direct or indirect in the zone of the magnetic cell, which is twice as large as the crystal's primitive cell and folds its bands.", "r²SCAN can choose the wrong magnetic order, or give one to a crystal that really has none."], "caution": "Some of these results are doubtful; see the notes after them.", "values": {"formation_energy_eV_per_atom": -1.061, "energy_above_hull_meV_per_atom": 40, "cohesive_energy_eV_per_atom": 3.86, "band_gap_eV": 0.41, "gap_is_direct": true, "least_direct_gap_eV": 0.41, "density_g_per_cm3": 3.23, "volume_Å3_per_atom": 18.52, "magnetic_order": "antiferromagnetic", "kind_of_order_is_decided_in_this_method": true, "net_moment_μB_per_formula_unit": 0.0, "dimensions_of_bonding": 3, "is_polar": false, "nearest_neighbours_Å": {"Ni–S": 2.32, "Cr–S": 2.41, "Na–S": 2.81}, "neighbours": {"Na": "6 S (2 at 2.81 and 4 at 2.84 Å)", "Ni": "6 S at 2.32 Å [NiS₆ octahedron, angles 87 to 93°]", "Cr": "6 S (4 at 2.41 and 2 at 2.42 Å) [CrS₆ octahedron, angles 83 to 97°]", "S1": "3 Cr at 2.42 Å and 3 Na at 2.81 Å", "S2": "1 Ni at 2.32 Å, 2 Cr at 2.41 Å and 2 Na at 2.84 Å"}, "shortest_distances_of_other_pairs_Å": {"Na–Na": 3.49, "Ni–Cr": 3.49, "Cr–Cr": 3.49, "Na–Ni": 3.85, "Na–Cr": 3.85}, "lowest_mixture_of_other_formulas": [{"formula": "NaCrS2", "space_group": "R-3m", "share_of_atoms": 0.8, "formation_energy_eV_per_atom": -1.269, "structure_is_from": "the Materials Project"}, {"formula": "NiS2", "space_group": "Pa-3", "share_of_atoms": 0.2, "formation_energy_eV_per_atom": -0.429, "structure_is_from": "the Materials Project"}], "energy_above_that_mixture_meV_per_atom": 40}, "structure": {"cell": {"a": 6.988, "c": 19.709}, "sites": [["Na", "9d", 0.5, 0, 0.5], ["Ni", "3a", 0, 0, 0], ["Cr", "9e", 0.5, 0, 0], ["S", "6c", 0, 0, 0.2659], ["S", "18h", 0.1608, 0.8392, 0.0636]], "relaxed_in": "r²SCAN", "before_relaxation": {"source": "a calculated one from the Alexandria database", "space_group": "R-3m", "cell": {"a": 7.032, "c": 19.785}, "sites": [["Na", "9d", 0.5, 0, 0.5], ["Ni", "3a", 0, 0, 0], ["Cr", "9e", 0.5, 0, 0], ["S", "6c", 0, 0, 0.2672], ["S", "18h", 0.1616, 0.8384, 0.0627]]}}, "notes_on_the_results": {"notes": ["Through its 6 S, Na shares edges with 4 Na, 2 Ni and 4 Cr, and corners with 6 Cr. Through its 6 S, Ni shares edges with 6 Na and 6 Cr. Through its 6 S, Cr shares edges with 4 Na, 2 Ni and 4 Cr, and corners with 6 Na.", "The formation energy is relative to bcc Na, ferromagnetic fcc Ni, antiferromagnetic bcc Cr and orthorhombic S₈.", "In its magnetic order, a distortion strains the crystal by up to 0.2% and shifts atoms by up to 0.02 Å, which is averaged out in the structure that is given.", "Without a U, the gap in r²SCAN of a compound with moments on an open d shell can be several times too narrow."]}, "run_times": {"relaxation_and_ground_state": ["The learned potential PET-OMat, first guess at the structure, which DFT may not use (15 atoms): 7 s on 4 vCPUs (Intel Xeon).", "r²SCAN single point, 4 runs (15 atoms): from 11 s (4×4×4 k-mesh, light settings) to 28 s (4×4×4 k-mesh, spin-polarised, light settings) on 4 vCPUs (Intel Xeon), summing to 67 s.", "r²SCAN single point, 7 runs (spin-polarised): from 12 s (30 atoms, 32 k-points, light settings) to 60 s (30 atoms, 100 k-points) on 16 vCPUs (Intel Xeon), summing to 2.6 min.", "r²SCAN relaxation, 2 runs (spin-polarised): 13 s (15 atoms, 108 k-points, 6 steps) and 31 s (30 atoms, 36 k-points, 5 steps) on 16 vCPUs (Intel Xeon).", "r²SCAN single point with band energies, 2 runs (30 atoms, 100 k-points, spin-polarised): 67 s (bands at 11 k-points) and 2.1 min (bands at 96 k-points) on 16 vCPUs (Intel Xeon).", "Together these used 1.8 vCPU-hours."]}}